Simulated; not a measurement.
{"formula": "BaAl(BO3)F2", "space_group": "P-62c", "property": "point defect", "of": {"defect": "O vacancy"}, "method": {"name": "HSE06 supercell at one k-point, with the atoms held where r²SCAN left them after a search in PBEsol, and corrected for its size", "program": "VASP 6.6.1, with our DFT code for the band gap and the permittivities, and pydefect 0.10.1 for the correction", "known_error": "Seven anion vacancies' levels were 0.5 eV from measured ones on average."}, "notes": ["Charges from +2 to −4 were calculated, in a supercell of 64 atoms whose images lie 9.8 Å apart. There, at one mean-value k-point, away from Γ, VASP relaxed 16 defect structures with PBEsol, and then, with r²SCAN, the best at each charge that the defect held. A relaxation stops, often at its first step in the second functional, once it is predicted to gain under 4 meV more in the first or 8 meV in the second, and that gain is counted. One that runs out of steps may have up to 50 meV left. The size correction (after Kumagai and Oba) uses a static permittivity of 8.7 to 9.3 by axis.", "A charge more negative than −2 would be unusual for this defect, and isn't counted.", "Only the nearest neighbours are listed, so longer bonds may be left out.", "The remaining notes are on the crystal's structure and ground state.", "The gap in r²SCAN is typically 20 to 30% too narrow, by our tests."], "caution": "Some of these results are doubtful; see the notes after them.", "values": {"host_band_gap_eV": 8.3, "stable_charges": [2, 0, -1, -2], "further_charges_may_be_stable": true, "transition_levels": [{"charges": "+2/0", "above_valence_band_eV": 3.95, "below_conduction_band_eV": 4.35}, {"charges": "0/-1", "above_valence_band_eV": 7.57, "below_conduction_band_eV": 0.73}, {"charges": "-1/-2", "above_valence_band_eV": 7.71, "below_conduction_band_eV": 0.59}]}, "structure": {"cell": {"a": 4.887, "c": 9.373}, "sites": [["Ba", "2a", 0, 0, 0], ["Al", "2c", "1/3", "2/3", 0.25], ["B", "2d", "2/3", "1/3", 0.25], ["O", "6h", 0.3829, 0.0555, 0.25], ["F", "4f", "1/3", "2/3", 0.0538]], "relaxed_in": "r²SCAN", "starting_structure": "a measured one from the Crystallography Open Database"}, "ground_state": {"method": "r²SCAN", "program": "our DFT code", "energy_above_hull_meV_per_atom": 0, "magnetic_order": "none"}, "notes_on_the_results": {"notes": ["VASP then ran HSE06 on seven of the defect's structures and on the perfect cell, with the atoms held. Those are the states that were stable in r²SCAN or might become so, and the hybrid hasn't tested any other charge. The valence-band top is the perfect cell's highest level, moved by r²SCAN's step from its k-point to the true top, and the gap of 8.3 eV is HSE06's by our DFT code.", "The study in r²SCAN has these doubts. At a charge of −3, but for the move of the conduction-band bottom to HSE06's, electrons are bound hardly more deeply than in the perfect crystal, if at all, and may lie on the host. So that charge isn't counted. Whether a charge more negative than −1 is stable isn't known, since that turns on an energy that this method can't give. The hybrid ran only on its structures, so a level beside a charge of −3 isn't settled here either.", "As the Fermi level rises through the gap, the defect's charge seems to go from +2 to 0, then −1, then −2, then −4. (+2/0) lies 3.95 eV above the valence-band top and 4.35 eV below the conduction-band bottom. It takes more than one electron at once (negative U), and there the charge +1 lies 0.43 eV higher. (0/−1) lies 7.57 eV above the valence-band top and 0.73 eV below the conduction-band bottom. (−1/−2) lies 7.71 eV above the valence-band top and 0.59 eV below the conduction-band bottom. (−2/−4) isn't settled, and came out 7.83 eV above the valence-band top and 0.47 eV below the conduction-band bottom. It takes more than one electron at once, but there the charge −3 lies 0.01 eV higher, so near that a negative U isn't shown.", "Counting from the valence-band top, the study from r²SCAN's energies, in the same gap, has (+2/0) at 3.91 eV; (0/−1) at 7.50 eV; (−1/−3) at 7.89 eV; (−3/−4) at 7.90 eV. Not all of that study's levels are settled.", "At a charge of +2, its nearest B (at first 1.37 Å away) moves about 0.35 Å outwards. At a charge of 0, its nearest B (at first 1.37 Å away) moves about 0.25 Å inwards. At a charge of −1, with one unpaired electron and 47% of the atoms' spin on one B, its nearest B (at first 1.37 Å away) moves about 0.3 Å inwards. At a charge of −2, one F atom nearby moves 1.1 Å away from the site, and then has 1 B at 1.56 Å. At a charge of −4, one F atom nearby moves 1.1 Å away from the site, and then has 1 B at 1.56 Å, while one other F atom moves 1.1 Å away from the site.", "At a charge of −4 the defect has more electrons than its kind usually holds. The extra electrons may be trapped on the host's atoms beside it, and no run shows whether they would be lower if trapped far away.", "The charge −1 is stable by only 0.07 eV, which is within this method's error, so it may not be stable at all. In the study in r²SCAN, the last electron at a charge of −1 and −2 is bound hardly more deeply, if at all, than one that traps itself in the perfect crystal, which gains 1.10 eV with its self-interaction avoided. So it may belong or pass to the host, and those charges may not be stable. HSE06 often makes so wide a gap too narrow, by a few tenths of an eV or, in the widest, by over 2 eV, so levels may lie further from one edge or both than is given, and one just inside the true gap may be missed.", "The remaining notes are on the crystal's structure and ground state.", "The crystal's relaxation began in space group P-6 with 16 atoms in the primitive cell, and ended within 0.03 Å of the higher symmetry of space group P-62c."]}, "run_times": {"this_property": ["Our DFT code, r²SCAN single point (16 atoms, 75 k-points): 14 s on 4 vCPUs (AMD EPYC).", "Our DFT code, HSE06 single point with band energies (16 atoms, 32 k-points, bands at 2 k-points): 30 s on 16 vCPUs (AMD EPYC).", "Our DFT code, r²SCAN single point with band energies (16 atoms, 108 k-points, bands at 4 k-points): 13 s on 4 vCPUs (AMD EPYC).", "Our DFT code, r²SCAN DFPT Γ-point phonons, permittivity and Born charges with their ground state (16 atoms, 75 k-points, further k-points of its own for the field's response): 26 s on 16 vCPUs (AMD EPYC).", "pydefect, finite-size charge corrections, 25 runs: 2 to 3 s each on 4 vCPUs, summing to 56 s.", "Its runs, timed or not, include those on the perfect crystal, and the semilocal search for the defect's structures."]}}